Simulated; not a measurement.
{"formula": "Th3Al2C2", "space_group": "I4/mmm", "property": "optical response and colour of a metal", "method": {"name": "r²SCAN", "program": "dft", "known_error": "In our tests on 21 metals, its reflectance near 633 nm missed the measured one by 4 percentage points in the median, but by 19 to 28 in copper, TiN and AuAl₂, and in an earlier test by 38 in VN."}, "notes": ["The spectrum is that of independent particles, without local fields or spin–orbit coupling. The free electrons' damping isn't calculated, but taken as 0.1 eV. The transitions between bands are smeared by 0.1 eV, and their lifetimes, which would smooth peaks and dips, are left out.", "A reflectance is a flat surface's at normal incidence, and the colour is that of its mirror reflection in daylight. They and ε are means over polarisations. The film is free-standing and has that mean ε, and the sunlight is AM1.5G. The sphere is far smaller than the wavelength, and a value for a range is a mean over photon energy. The dip is the lowest clear local minimum from 390 to 750 nm, and its place is only rough.", "The lowest plasmon is taken as the first energy at which ε₁ rises through zero with an ε₂ under 2, or under 5 if that zero is sharp. The strongest peak of energy loss can lie far higher. Over 8 eV ε₁ often grazes zero, so the plasmon can be many eV wide, and another zero could have counted. Its energy hasn't been tested against measurement."], "values": {"unscreened_plasma_energy_of_free_electrons_eV": 2.62, "least_unscreened_plasma_energy_over_polarisations_eV": 2.12, "polarisation_of_plasmon_and_onset": "across c", "lowest_plasmon_eV": 14.4, "interband_onset_eV": null, "reflectance_percent": {"450 nm": 47, "550 nm": 56, "633 nm": 57, "650 nm": 57}, "permittivity_at_633_nm": {"ε1": -0.79, "ε2": 24}, "dip_in_reflectance": {"wavelength_nm": 440, "reflectance_percent": 47}, "interband_ε2": {"0.5 eV": 23, "0.75 eV": 29, "1 eV": 31, "1.25 eV": 27, "1.5 eV": 32, "2 eV": 23, "3 eV": 14, "5 eV": 6.7}, "plasmonic_quality_−ε1/ε2_at_633_nm": 0.03, "colour_CIELAB": {"L*": 79, "a*": -1, "b*": 6, "C*": 6}, "sunlight_absorbed_by_an_opaque_piece_percent": 45, "daylight_through_a_10_nm_film_percent": 22, "width_of_hyperbolic_range_eV": 0.0, "absorption_of_a_small_sphere_in_water_um2_per_um3": {"400 to 700 nm": 16, "700 to 1350 nm": 4.0}, "mean_interband_ε2_from_800_to_2500_nm": 29}, "structure": {"cell": {"a": 3.768, "c": 20.786}, "sites": [["Th", "2a", 0, 0, 0], ["Th", "4e", 0, 0, 0.187], ["Al", "4e", 0, 0, 0.4047], ["C", "4e", 0, 0, 0.3059]], "relaxed_in": "r²SCAN", "starting_structure": "a calculated one, made by putting other elements into a structure from the Materials Project or the Crystallography Open Database and relaxing it with the learned potential PET-OMat"}, "ground_state": {"method": "r²SCAN", "program": "dft", "energy_above_hull_meV_per_atom": 5, "magnetic_order": "none"}, "notes_on_the_results": {"notes": ["The free electrons' plasma energy is 2.62 eV (2.8 across c and 2.1 along c). The plasmon is given for light polarised across c, where the crystal conducts best. That polarisation's ε₁ first rises through zero at 0.60 eV, but with an ε₂ of 24 that is too damped to count as a plasmon. The lowest zero that is sharp, or has little loss, is the plasmon at 14.40 eV.", "Up to 8 eV, the mean ε₂ of the transitions between bands has local peaks of 35 at 0.9 eV and 32 at 1.5 eV. For light polarised across c, the ε₂ of the transitions between bands is already over 1 at 0.3 eV, the lowest energy that is looked at, so no onset is given. A clear window, in which it stays under 1 just above the plasmon, is looked for only where the plasmon lies under 5 eV.", "At 633 nm, by axis, ε is 0.91 + 21i across c and −4.2 + 31i along c. Depending on the polarisation, it reflects 54% across c and 63% along c, a contrast of 9 points.", "The absorption of a small sphere of it in water has no strong, clear peak between 0.5 and 5 eV, but rises to 60 μm² per μm³ by 5 eV. The sphere's plasmon needs ε₁ near −3.5 and a small ε₂.", "From 3.99 eV to 5.60 eV, ε₁ is negative for one polarisation and positive for another, and that is the widest of several such stretches. But to count as hyperbolic it has to be larger in size than ε₂ in both, and no such range is 0.05 eV wide. Within that stretch it comes nearest at 5.40 eV, where ε is 1.6 + 7.2i across c and −2.0 + 8.4i along c."]}, "run_times": {"this_property": ["r²SCAN single point with independent-particle optics (7 atoms, 512 k-points, 105 bands, k·p interpolation between the k-points): 1.7 min on 4 vCPUs (Intel Xeon)."]}}